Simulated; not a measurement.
{"fragment": "Mo(NH2)(HF)F5", "formula": "MoH3NF6", "face": "β-Mo₂N(001)", "about": "Part of a network of reactions for the thermal atomic layer deposition of Mo2N on itself. The slab was cut from the crystal at rev-vdW-DF2's lattice (a = 4.244, c = 7.987 Å), and is 10.3 Å thick, with its lowest 67% of atoms held and Mo and N outermost. In rev-vdW-DF2 it had the lowest surface energy of 12 endings with the film's own formula, of 8 low-index faces that aren't polar, each in its smallest cell. In rev-vdW-DF2's tests of this slab with Cl, CO and an adatom, a finer k-mesh than the energies' moved an energy of adsorption by up to 0.03 eV (1.3%), a wider cell (where the site was the same) by 0.01 eV (0.4%), and more held layers by 0.01 eV (0.6%), where the percentages are of those energies' mean size. In rev-vdW-DF2 3.5% of the bulk crystal's phonon modes are imaginary, down to 125i cm⁻¹, so it may distort, though this slab didn't. By that functional's static energies this ending would take up more N wherever the film is stable, so a lone fragment here binds to a face that would probably be partly covered. Vibrations are taken on a rigid slab, so by the reduced mass the stretch of a bond to one of its N, other than H's, can be a quarter or more too low. The film is taken to be this form of the crystal, though it may grow in another, or be amorphous.", "method": "Plane-wave PAW DFT. rev-vdW-DF2 made the structures and vibrations, from starts that learned potentials proposed, and r²SCAN+rVV10, optB88-vdW and RPBE are single points on those structures. optB88-vdW is close kin to rev-vdW-DF2, so their agreement shows little, and RPBE has no dispersion, so it binds large fragments too weakly. A star marks what is adsorbed. Each fragment is alone in its cell on a clean face, where a film that grows is crowded and rough. Energies are electronic, with no zero-point energy unless they say so. The slab is Mo72N36, with its lowest 72 atoms held, in a cell of 1.08 nm² by 27.5 Å, with a dipole correction. Its k-mesh is 2×2 shifted for structures and 3×3 shifted for energies, which are extrapolated from a Gaussian smearing of 0.2 eV. Each energy had a search for lower electronic states. rev-vdW-DF2's also tested for a magnet, and the other methods have spin only where it found one. Free molecules and solids were relaxed in rev-vdW-DF2 too, in cells and meshes of their own, and each method has one cutoff for them and the slab. Atoms count as bonded within 1.22 times the sum of their covalent radii plus 0.1 Å, and hollows of different stacking aren't told apart. Wavenumbers are with the slab held still, so by the reduced mass the stretch of a bond to one of its atoms is too low, by up to about half where that atom is much the lighter.", "search": "The learned potential PET-MAD relaxed 112 starts, which were made by docking it at random sites. It then tried 96 changes to the lowest. Another learned potential relaxed 144 more starts. DFT relaxed 5 of the proposed structures.", "known_errors": ["Against 9 binding energies of H, O and small molecules on Ru, Rh and Ir, derived from measurements, the mean absolute error was 0.33 eV (29% of the mean size) in rev-vdW-DF2, 0.49 (43%) in r²SCAN+rVV10, 0.33 (29%) in optB88-vdW and 0.29 (25%) in RPBE. In rev-vdW-DF2, all of them were too strong. RPBE's error is mostly that of NH₃ and two alkanes, which it binds too weakly or not at all. In rev-vdW-DF2, 7 differences between them of over 0.2 eV (0.61 on average) were 25% off, and 100% had the right sign. So rev-vdW-DF2 missed our pass mark (0.2 eV and 25%, with differences under 50% off and 85% right in sign). Trends between faces are barely tested. No measured case had a halogen, a precursor or a large ligand, or was on Mo or a compound.", "In all 26 whole reactions that were checked against tabulated enthalpies (of metal halides, carbonyls and RuO₄), all four methods put the way from the gaseous precursor to the film too far uphill, by a mean 1.6 to 1.9 eV a molecule (47% to 57% of the mean size). Their spread doesn't show this error, and how it's shared among the steps is unknown.", "A random 75 early fragments were searched again, about three times as hard and from another seed. In rev-vdW-DF2 that found a state over 0.1 eV lower (3% of a mean formation energy) in 6 of them, by at most 0.8 eV. The larger ones among them had had about 50 to 65 starts on PET-MAD, where later ones have 112."], "first_starts_that_became_something_else_on_PET-MAD": {"Mo(NH2)F5* + HF*": 26, "Mo(NH2)F4* + HF* + F*": 17, "Mo(NH3)F6*": 11, "Mo(NH2)(HF)F4* + F*": 9, "others": 19}, "formation_energy_eV": {"reaction": "Mo(solid) + 6 HF(g) + NH3(g) → Mo(NH2)(HF)F5* + 3 H2(g)", "rev-vdW-DF2": -5.68, "r²SCAN+rVV10": -7.09, "optB88-vdW": -6.37, "RPBE": -3.73, "range": "3.36 eV, 59% of their mean size (1.41 eV without RPBE)", "signs": "agree"}, "in_rev-vdW-DF2": {"bonded": "F to 1 Mo (×3); N to 1 Mo", "bonds_to_the_slab_Å": {"F4–Mo(s)": [2.08], "F7–Mo(s)": [2.11], "F8–Mo(s)": [2.08], "N9–Mo(s)": [2.18]}, "own_bonds_Å": {"Mo1–F2": 2.49, "Mo1–F4": 2.13, "Mo1–F5": 1.88, "Mo1–F6": 1.95, "Mo1–F7": 2.04, "Mo1–F8": 2.12, "Mo1–N9": 2.09}, "bader_charge_e": -1.4, "bader_charges_e": {"Mo1": 2.31, "F2": -0.71, "F4": -0.7, "F5": -0.59, "F6": -0.65, "F7": -0.68, "F8": -0.7, "N9": -1.14}, "work_function_eV": {"clean": 4.15, "with_it": 4.94}, "d_band_centre_of_the_bonded_atoms_when_clean_eV": -0.3, "moment_of_the_cell_μB": 1.87, "largest_move_of_a_slab_atom_Å": 0.09, "wavenumbers_cm-1": "39 49 73 94 108 127 131 158 172 203 231 240 265 276 280 322 331 387 410 417 436 510 522 575 592 634 790 884 899 1492 3315 3394 3410", "poses_and_their_eV_above_it_on_the_structures_mesh": [["F to 1 Mo (×3); N to 1 Mo", 0.0], ["F to 1 Mo (×3); N to 1 Mo", 0.02], ["F to 1 Mo (×3); N to 1 Mo", 0.12]], "structure_Å": "Mo1 0.00 0.00 2.73; F2 -0.87 1.52 4.50; H3 0.03 1.36 4.80; F4 1.26 1.40 1.74; F5 -0.49 -1.26 4.04; F6 1.32 0.54 4.06; F7 -1.31 1.30 1.85; F8 -1.40 -1.24 1.74; N9 1.38 -1.38 1.99; H10 1.13 -2.29 2.39; H11 2.29 -1.12 2.38; Mo(s) 1.44 1.55 -0.33; Mo(s) -1.55 1.55 -0.23; Mo(s) -1.55 -1.44 -0.33; Mo(s) 1.46 -1.45 -0.19"}, "doubts": ["Some of these results are doubtful; see the notes after them."], "notes_on_the_results": {"doubts": ["It has a moment in r²SCAN+rVV10 that differs from rev-vdW-DF2's by over 2 μB, so that energy may include the slab's own magnetism.", "In DFT 1 of its 5 starts didn't stay whole, and the lowest of those became Mo(NH2)F4* + HF* + F*, so this minimum may be a high and short-lived one, whose energy is no guide to how strongly the face binds it."]}, "run_times": ["a search for a fragment's poses with the learned potential PET-MAD (119 atoms): 1,839 s on 16 vCPUs (Intel Xeon).", "relaxations with a learned potential, and not DFT (119 atoms): 37 s on one shared H100.", "rev-vdW-DF2 relaxation of a slab, 6 runs (108 to 119 atoms): 56 to 1,058 s each on 16 vCPUs (AMD EPYC).", "rev-vdW-DF2 single point on a slab, with a search for lower electronic states, 2 runs (108 atoms): 31 to 1,487 s each on 16 vCPUs (AMD EPYC, Intel Xeon).", "r²SCAN+rVV10 single point on a slab, with a search for lower electronic states (108 atoms): 227 s on 16 vCPUs (AMD EPYC).", "optB88-vdW single point on a slab, with a search for lower electronic states (108 atoms): 95 s on 16 vCPUs (Intel Xeon).", "RPBE single point on a slab, with a search for lower electronic states (108 atoms): 122 s on 16 vCPUs (Intel Xeon).", "rev-vdW-DF2 single point on a slab, with a search for lower electronic states (119 atoms): 481 s on 32 vCPUs (Intel Xeon).", "rev-vdW-DF2 force constants of an adsorbate by finite differences in the DFT code, 2 runs (119 atoms): 997 to 1,415 s each on 16 vCPUs (AMD EPYC, Intel Xeon).", "r²SCAN+rVV10 single point on a slab, with a search for lower electronic states (119 atoms): 536 s on 32 vCPUs (Intel Xeon).", "optB88-vdW single point on a slab, with a search for lower electronic states (119 atoms): 233 s on 32 vCPUs (Intel Xeon).", "RPBE single point on a slab, with a search for lower electronic states (119 atoms): 405 s on 32 vCPUs (Intel Xeon)."]}